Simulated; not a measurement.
{"conductor": "Ru (hcp)", "boundary": "(11-21)[1-100] symmetric tilt boundary", "disorientation_deg": 35, "guest": "Mo", "series": ["The resistance that guests add to the (11-21)[1-100] symmetric tilt boundary of Ru (hcp)", "The resistance that Mo adds to conductors' grain boundaries"], "method": "Landauer transmission at zero bias between two semi-infinite perfect crystals, from plane-wave PAW DFT in our DFT code, in r²SCAN, PBEsol and LAK (the meta-GGA of Lebeda, Aschebrock and Kümmel), all on one structure. The junction's potential comes from a slab of 77 atoms, with about 15 Å or more of each crystal, k-points that span 38 Å or more, a Gaussian smearing of 0.1 eV and no search for lower electronic states. Each crystal's potential comes from a bulk run of its own. The plane waves fade out smoothly around 450 eV in r²SCAN, 360 eV in PBEsol and 570 eV in LAK. The conductance per area, G, is averaged over the electrons' energies at 300 K, with the atoms at rest, and is summed over 897 inequivalent k-points in r²SCAN, which the program refined. With G₁ and G₂ the perfect crystals' ballistic conductances, the specific resistance is 1/G − (1/G₁ + 1/G₂)/2, a formula that takes the arriving electrons' directions to be randomised. 1 fΩ m² is 10⁻¹⁵ Ω m². Those sizes and methods are of the cell with 4.77 guests per nm². The clean boundary has the same cutoffs, in its own repeat.", "structure_found_by": "The clean boundary is flat, ordered and at 0 K. 2,897 trials on interatomic potentials, ranked by the learned potential PET-MAD, proposed its forms. r²SCAN relaxed the best in a periodic bicrystal, whose boundaries are about 13 Å apart, and this is the lowest that ended soundly, or the simplest that ties with it. It was then set between two perfect crystals at r²SCAN's lattice, which were held at the offset of that bicrystal's grains, and r²SCAN relaxed the 20 Å between them again, in a slab with about 7 Å or more of each. At 1.19 guests per nm², a learned potential proposed the guest's sites, r²SCAN relaxed 6 of them, and the lowest sound one was taken. Each denser cell starts from that site in a smaller repeat, with no new search, so it needn't be the lowest form at its coverage, and whether it would form wasn't calculated. Every cell was relaxed as a bicrystal with guests at one of its two boundaries, whose grains could part and slide, and then between perfect crystals as the clean one was. The guests are an ordered array, and not a random one. The dilute guest had no moment over 0.1 μB, so no cell has spin.", "tests": "On 15 ordered grain boundaries in 11 conductors, 25 Å of each crystal in the slab changed the resistance by at most 0.5%. Relaxing a region about 10 Å thicker around each of those boundaries changed its resistance by at most 2%. As a second code, SIESTA with TBtrans repeated 200 of our smaller ordered boundaries in PBEsol, on the same structures and by the same formula. Of those, 95 had a guest, and 183 were drawn at random. It gave no result on 2 more. Our DFT code's whole resistance differed from SIESTA's by a median 1.3%, and by at most 20%. In seven null tests, in which the guest was the host's own atom in a shaken supercell, the resistance came within 1.5% of the clean boundary's, and our margin for a real change is twice that. Without the refined run, what the guests add in the main method moved by a median 0.2% of the clean boundary's resistance, and by at most 3%, in 51 cells of 19 cases. A null test at copper's coherent twin was then 3.6% off, so without that run the margin is 7% at a boundary that reflects under a tenth.", "lab_check": "We found no usable measurement of what a known amount of an impurity adds to a boundary's resistance. On elemental metals' clean boundaries this method missed its lab check, as in earlier studies, since real polycrystals resisted up to several times as much.", "the_dilute_site": {"about": "In r²SCAN, PBEsol and RPBE, on r²SCAN's structures, scaled to each method's lattice, at a fixed length and at 0 K. A negative energy favours the boundary over the guest's lowest site in the bulk. In 20 tests, twice the area moved such an energy by about 0.04 eV on average (3 to 6% of the mean size), and by 0.2 eV at most. The lab check above isn't of these energies.", "sort": "in place of Ru", "distance_from_the_boundary's_plane_A": 1.32, "segregation_energy_eV": {"r²SCAN": -0.19, "PBEsol": -0.18, "RPBE": -0.16}}, "by_coverage": [{"guests_per_nm2": 1.19, "guests'_spacing_along_their_rows_and_between_those_A": [9.4, 9.0], "doubts": ["Some of these results are doubtful; see the notes after them."], "results": {"r²SCAN": {"specific_resistance_fOhm_m2": 0.427, "conductance_per_fOhm_m2": 0.9386, "perfect_crystal's_ballistic_conductance_per_fOhm_m2": 1.57, "percent_of_channels_reflected": 40.1, "program's_estimate_of_the_k_sum's_error_in_the_conductance_percent": 0.7}, "PBEsol": {"specific_resistance_fOhm_m2": 0.427, "conductance_per_fOhm_m2": 0.9363, "perfect_crystal's_ballistic_conductance_per_fOhm_m2": 1.56, "percent_of_channels_reflected": 40.0, "program's_estimate_of_the_k_sum's_error_in_the_conductance_percent": 0.8}, "LAK": {"specific_resistance_fOhm_m2": 0.43, "conductance_per_fOhm_m2": 0.9367, "perfect_crystal's_ballistic_conductance_per_fOhm_m2": 1.57, "percent_of_channels_reflected": 40.3, "program's_estimate_of_the_k_sum's_error_in_the_conductance_percent": 0.8}}, "clean_boundary's_specific_resistance_fOhm_m2": {"r²SCAN": 0.396, "PBEsol": 0.398, "LAK": 0.398}, "added_resistance_fOhm_m2": {"r²SCAN": 0.031, "PBEsol": 0.029, "LAK": 0.033}, "added_as_percent_of_the_clean": {"r²SCAN": 8, "PBEsol": 7, "LAK": 8}, "agreement": "All 3 methods with a value have it raise the resistance, by 7% to 8%.", "in_r²SCAN": {"guest's_neighbours_within_1.25_times_its_shortest_bonds_A": {"Ru": [2.55, 2.57, 2.58, 2.65, 2.68, 2.68, 2.69, 2.71, 2.74, 2.75, 2.93, 3.16]}, "widening_over_the_clean_boundary_A": 0.01, "grains'_slide_from_the_start_A": 0.1, "largest_change_in_a_distance_under_3.5_A_from_the_start_A": 0.16, "guest's_Bader_charge_e": 0.85}, "notes_on_the_results": {"doubts": ["In r²SCAN and PBEsol and LAK this cell or the clean one lacks the second, refined self-consistent run, so their difference is less sure."]}}, {"guests_per_nm2": 2.39, "guests'_spacing_along_their_rows_and_between_those_A": [5.0, 8.3], "doubts": ["Some of these results are doubtful; see the notes after them."], "results": {"r²SCAN": {"specific_resistance_fOhm_m2": 0.441, "conductance_per_fOhm_m2": 0.9272, "perfect_crystal's_ballistic_conductance_per_fOhm_m2": 1.57, "percent_of_channels_reflected": 40.9, "program's_estimate_of_the_k_sum's_error_in_the_conductance_percent": 0.7}, "PBEsol": {"specific_resistance_fOhm_m2": 0.439, "conductance_per_fOhm_m2": 0.9255, "perfect_crystal's_ballistic_conductance_per_fOhm_m2": 1.56, "percent_of_channels_reflected": 40.7, "program's_estimate_of_the_k_sum's_error_in_the_conductance_percent": 0.7}, "LAK": {"specific_resistance_fOhm_m2": 0.446, "conductance_per_fOhm_m2": 0.9235, "perfect_crystal's_ballistic_conductance_per_fOhm_m2": 1.57, "percent_of_channels_reflected": 41.2, "program's_estimate_of_the_k_sum's_error_in_the_conductance_percent": 0.7}}, "clean_boundary's_specific_resistance_fOhm_m2": {"r²SCAN": 0.396, "PBEsol": 0.398, "LAK": 0.398}, "added_resistance_fOhm_m2": {"r²SCAN": 0.045, "PBEsol": 0.042, "LAK": 0.048}, "added_as_percent_of_the_clean": {"r²SCAN": 11, "PBEsol": 11, "LAK": 12}, "agreement": "All 3 methods with a value have it raise the resistance, by 11% to 12%.", "in_r²SCAN": {"guest's_neighbours_within_1.25_times_its_shortest_bonds_A": {"Ru": [2.53, 2.57, 2.57, 2.62, 2.7, 2.7, 2.71, 2.71, 2.72, 2.73, 2.94, 3.11]}, "widening_over_the_clean_boundary_A": 0.02, "grains'_slide_from_the_start_A": 0.02, "largest_change_in_a_distance_under_3.5_A_from_the_start_A": 0.15, "guest's_Bader_charge_e": 0.86}, "notes_on_the_results": {"doubts": ["In r²SCAN and PBEsol and LAK this cell or the clean one lacks the second, refined self-consistent run, so their difference is less sure."]}}, {"guests_per_nm2": 4.77, "guests'_spacing_along_their_rows_and_between_those_A": [4.7, 4.5], "doubts": ["Some of these results are doubtful; see the notes after them."], "results": {"r²SCAN": {"specific_resistance_fOhm_m2": 0.483, "conductance_per_fOhm_m2": 0.8936, "perfect_crystal's_ballistic_conductance_per_fOhm_m2": 1.57, "percent_of_channels_reflected": 43.1, "program's_estimate_of_the_k_sum's_error_in_the_conductance_percent": 0.7}, "PBEsol": {"specific_resistance_fOhm_m2": 0.48, "conductance_per_fOhm_m2": 0.893, "perfect_crystal's_ballistic_conductance_per_fOhm_m2": 1.56, "percent_of_channels_reflected": 42.9, "program's_estimate_of_the_k_sum's_error_in_the_conductance_percent": 0.6}, "LAK": {"specific_resistance_fOhm_m2": 0.491, "conductance_per_fOhm_m2": 0.8877, "perfect_crystal's_ballistic_conductance_per_fOhm_m2": 1.57, "percent_of_channels_reflected": 43.6, "program's_estimate_of_the_k_sum's_error_in_the_conductance_percent": 0.7}}, "clean_boundary's_specific_resistance_fOhm_m2": {"r²SCAN": 0.396, "PBEsol": 0.398, "LAK": 0.398}, "added_resistance_fOhm_m2": {"r²SCAN": 0.087, "PBEsol": 0.083, "LAK": 0.093}, "added_as_percent_of_the_clean": {"r²SCAN": 22, "PBEsol": 21, "LAK": 23}, "agreement": "All 3 methods with a value have it raise the resistance, by 21% to 23%.", "in_r²SCAN": {"guest's_neighbours_within_1.25_times_its_shortest_bonds_A": {"Ru": [2.52, 2.53, 2.57, 2.63, 2.69, 2.7, 2.71, 2.72, 2.73, 2.76, 2.94, 3.13]}, "widening_over_the_clean_boundary_A": 0.03, "grains'_slide_from_the_start_A": 0.09, "largest_change_in_a_distance_under_3.5_A_from_the_start_A": 0.2, "guest's_Bader_charge_e": 0.85}, "notes_on_the_results": {"doubts": ["In r²SCAN and PBEsol and LAK this cell or the clean one lacks the second, refined self-consistent run, so their difference is less sure."]}}], "the_boundary": {"about": "In r²SCAN, for the clean boundary in the periodic bicrystal. A bond joins atoms within 3.24 Å. An atom is disturbed if its neighbours lie, as a root mean square, over a tenth of the shortest bond from their places in either grain.", "lattice_constants_A": [2.704, 2.704, 4.262], "energy_J_m2": 0.995, "excess_volume_A3_per_A2": 0.05, "repeat's_area_A2": 20.9, "the_boundary's_plane_is": "no mirror or glide plane", "disturbed_atoms_per_nm2": 23.9, "net_bonds_missing_per_nm2": 0.0, "shortest_distances_A": {"bicrystal": {"Ru–Ru": 2.52}, "bulk": {"Ru–Ru": 2.64}}}, "structure_at_4.77_guests_per_nm2": {"guest's_place_among_the_atoms_between_counted_from_0": 13, "repeat_in_the_plane_A": [[4.6836, 0.0, 0.0], [-2.3418, 4.4716, 0.0]], "lower_crystal": {"fills_the_heights_below_A": 2.925, "vectors_A": [[4.6836, 0.0, 0.0], [-2.3418, 4.4716, 0.0], [-2.3418, 0.4088, 1.2888]], "atoms_A": [["Ru", 0.977, 2.148, 5.824], ["Ru", 2.539, 0.117, 6.469]]}, "atoms_between_A": [["Ru", 0.975, 1.334, 3.249], ["Ru", 0.197, 3.776, 3.897], ["Ru", 3.319, 1.742, 4.538], ["Ru", -2.149, 4.182, 5.179], ["Ru", 0.978, 2.149, 5.828], ["Ru", 2.538, 0.113, 6.461], ["Ru", 3.32, 2.559, 7.108], ["Ru", 0.193, 0.529, 7.765], ["Ru", 0.975, 2.966, 8.41], ["Ru", 2.532, 0.94, 9.04], ["Ru", -1.354, 3.375, 9.707], ["Ru", 0.188, 1.328, 10.324], ["Ru", 0.982, 3.772, 11.0], ["Mo", 2.491, 1.793, 11.629], ["Ru", -1.271, 4.268, 12.275], ["Ru", -0.098, 2.071, 13.004], ["Ru", 1.27, 4.167, 13.67], ["Ru", 2.145, 1.705, 14.315], ["Ru", -1.041, 3.73, 14.929], ["Ru", -0.211, 1.303, 15.576], ["Ru", 1.324, 3.331, 16.22], ["Ru", 2.106, 0.876, 16.872], ["Ru", -1.013, 2.908, 17.516], ["Ru", -0.231, 0.466, 18.167], ["Ru", 1.327, 2.497, 18.808], ["Ru", 2.11, 0.058, 19.445], ["Ru", -1.016, 2.092, 20.088], ["Ru", 2.108, 4.124, 20.733], ["Ru", 1.331, 1.683, 21.378], ["Ru", -0.234, 3.713, 22.026], ["Ru", 3.672, 1.269, 22.67]], "upper_crystal": {"fills_the_heights_above_A": 22.992, "vectors_A": [[-4.6836, 0.0, 0.0], [2.3418, -4.4716, 0.0], [2.3418, -0.4088, 1.2888]], "atoms_A": [["Ru", 3.67, -1.977, 18.803], ["Ru", 2.108, 0.055, 19.448]]}}, "run_times": ["r²SCAN relaxation between two leads, in our DFT code (53 atoms): 9 s on one H200.", "r²SCAN relaxation of a bicrystal and its third vector, in our DFT code, 2 runs (80 to 160 atoms): 177 to 281 s each on 32 vCPUs (AMD EPYC).", "r²SCAN relaxation of a bicrystal and its third vector, in our DFT code, 2 runs (80 to 160 atoms): 14 to 18 s each on one H200.", "r²SCAN relaxation between two leads, in our DFT code, 3 runs (53 to 212 atoms): 61 to 354 s each on 32 vCPUs (AMD EPYC, Intel Xeon).", "r²SCAN transmission in our DFT code, 3 runs (77 to 308 atoms): 1,288 to 10,693 s each on 32 vCPUs (AMD EPYC, Intel Xeon).", "PBEsol transmission in our DFT code, 4 runs (77 to 308 atoms): 539 to 12,015 s each on 32 vCPUs (AMD EPYC, Intel Xeon).", "LAK transmission in our DFT code, 4 runs (77 to 308 atoms): 670 to 13,091 s each on 32 vCPUs (AMD EPYC, AMD EPYC 9755, Intel Xeon).", "r²SCAN transmission in our DFT code (77 atoms): 71 s on one H100.", "r²SCAN relaxation of a bicrystal and its third vector, in our DFT code, 2 runs (40 atoms): 38 to 85 s each on 16 vCPUs (AMD EPYC)."]}